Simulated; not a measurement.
{"formula": "La6Mg5Bi", "space_group": "Cmmm", "property": "orbital make-up of the electronic states", "method": {"name": "r²SCAN, with Löwdin's projections of the states", "program": "our DFT code", "known_error": "In our tests on 61 crystals, our DFT code and VASP agreed within 0.05 eV on a centre and 1 point on a share nine times in ten, but another choice of orbitals often changes a share by 10 to 60% of itself, and typically moves a centre by 0.1 eV, or by 0.3 for an early metal's d and 0.7 for a metal's p."}, "notes": ["Our DFT code projects the states on free atoms' orbitals, made orthogonal by Löwdin's method, and our own script averages over energy, so counts and shares are approximate.", "A shell's centre is the mean energy of the middle 80% of its filled states, over all its element's atoms, and its marks are the means around their 10% and 90% points. Its count includes its share of the bonds, so a formally empty shell has one too.", "Energies are from the Fermi level, and states are counted down to −12 eV, or −17 for La 5d, Bi 6s and Bi 6p. A shell may have gaps between its marks, so its centre is a mean and needn't be a level. Weight in a distant band can pull a mark far out, and the centre too.", "Densities of states are of both spins, and are converged to about 5%, except beside narrow peaks and in dips. Those at the Fermi level are averaged over about 0.1 eV, so beside a steep edge they take in its tail.", "The rest of the states lies in shells that aren't named, such as most elements' outer s, or in no orbital, as between the atoms. Most metals' empty p shells aren't projected on, so their neighbours' counts and shares take in part of that weight.", "The d shell of La is wide enough to take in part of the neighbours' states, so its weight in the filled states and at the Fermi level can be too high.", "The f shell of La is empty in the free atom, so its count is mixed in from other states, and its weight in the filled states and at the Fermi level depends much on the projection.", "These states are calculated without spin–orbit coupling, which would split Bi 6p."], "structure": {"cell": {"a": 5.666, "b": 17.094, "c": 7.846}, "sites": [["La", "4k", 0, 0, 0.2533], ["La", "8n", 0, 0.3333, 0.2422], ["Mg", "2b", 0.5, 0, 0], ["Mg", "4i", 0, 0.1636, 0], ["Mg", "4j", 0, 0.1776, 0.5], ["Bi", "2c", 0.5, 0, 0.5]], "relaxed_in": "r²SCAN", "starting_structure": "a calculated one from the Alexandria database"}, "values": {"filled_shells": {"La 5d": {"electrons_per_atom": 2.6, "centre_eV": -1.2, "lower_mark_eV": -2.9, "upper_mark_eV": -0.2}, "La 4f": {"electrons_per_atom": 0.1, "centre_eV": -0.77, "lower_mark_eV": -2.4, "upper_mark_eV": -0.1}, "Bi 6s": {"electrons_per_atom": 1.6, "centre_eV": -10.92, "lower_mark_eV": -11.0, "upper_mark_eV": -10.3}, "Bi 6p": {"electrons_per_atom": 3.7, "centre_eV": -2.54, "lower_mark_eV": -3.5, "upper_mark_eV": -1.1}}, "states_at_the_fermi_level_per_eV_per_atom": 0.77, "mean_states_per_eV_per_atom_in_ranges_from_the_fermi_level": {"−1.5 to 0 eV": 0.83, "−0.3 to 0 eV": 1.09, "0 to 0.3 eV": 0.72, "0 to 1.5 eV": 1.13}, "shares_at_the_fermi_level_percent": {"La 5d": 74, "La 4f": 6, "Bi 6p": 2, "the rest": 18}, "states_at_the_fermi_level_per_eV_per_atom_of_its_element": {"La 5d": 1.14, "La 4f": 0.096, "Bi 6s": 0.015, "Bi 6p": 0.19}}, "ground_state": {"method": "r²SCAN", "program": "our DFT code", "energy_above_hull_meV_per_atom": 51, "magnetic_order": "none"}, "repeats": [{"of": "the analysis of the shells", "report": ["Our own script projected VASP's r²SCAN states of our DFT code's structure on free atoms' orbitals, made orthogonal by Löwdin's method, so counts and shares are approximate.", "Filled states per atom, of the shells that this analysis covers, with their centre, and in brackets their mean energies around the 10% and the 90% mark: La 5d, 2.7 electrons at −1.20 eV (−2.93 to −0.18); La 4f, 0.1 electrons at −0.79 eV (−2.42 to −0.11); Bi 6s, 1.6 electrons at −10.94 eV (−11.00 to −10.28); Bi 6p, 3.6 electrons at −2.54 eV (−3.52 to −1.11).", "Energies are from the Fermi level, and states are counted down to −12 eV, or −17 for La 5d, Bi 6s and Bi 6p. A shell may have gaps between its marks, and a little weight in a distant band can pull either one far out. The d shell of La is wide enough to take in part of its neighbours' states, so its count can be too high. The f shell of La is empty in the free atom, so what is counted in it is mixed in from other states, and depends much on the projection."]}, {"of": "the analysis of the Fermi level", "report": ["Our own script projected VASP's r²SCAN states of our DFT code's structure on free atoms' orbitals, made orthogonal by Löwdin's method, so counts and shares are approximate.", "States at the Fermi level, per eV and per atom of each element: La 5d 1.142, La 4f 0.094, Bi 6s 0.016 and Bi 6p 0.188. So the states there are 74% La 5d, 6% La 4f, 2% Bi 6p and 18% in other orbitals. The d shell of La is wide enough to take in part of its neighbours' states, so its share can be too high. The f shell of La is empty in the free atom, so its share depends much on the projection.", "All the states, of both spins, per eV and atom: 0.771 at the Fermi level. Below it they average 1.084 over 0.3 eV and 0.833 over 1.5 eV, and above it 0.715 and 1.115.", "Within 1.5 eV of the Fermi level, and averaged over about 0.1 eV, that density is highest (1.88) at the upper end of that range. It is lowest (0.17) at −1.45 eV."]}], "notes_on_the_results": {"notes": ["Within 1.5 eV of the Fermi level the density of states, per eV and atom and averaged over about 0.1 eV, is highest (2.03) at the upper end of that range. Within 1.5 eV of the Fermi level it is lowest (0.17) at −1.45 eV."]}, "run_times": {"this_property": ["Our DFT code, r²SCAN single point with density of states (12 atoms, 245 k-points, 1,296-point k-mesh for the density of states): 38 s on 16 vCPUs (AMD EPYC)."]}}